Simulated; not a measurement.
{"formula": "CrNbN", "space_group": "P4/nmm", "property": "altermagnetism and spin splitting", "method": {"name": "r²SCAN", "program": "dft", "known_error": "Its classing of a given order agreed with a second analysis for all 137 antiferromagnets in our tests, so it is as sure as the calculated order and structure."}, "notes": ["In the calculated order, spins are opposed in all of the Cr–Cr pairs at 2.52 Å and in none at 3.03 Å. The real crystal's pattern can be another.", "The remaining notes are on the crystal's structure and ground state.", "r²SCAN can give a metal moments that are too large, or that the real one lacks, and can choose the wrong order.", "r²SCAN puts the magnetic metals Cr, Fe and Co too low in energy beside many of their compounds, so this crystal's energy above the hull may be too high."], "structure": {"origin_choice": 2, "cell": {"a": 3.027, "c": 7.405}, "sites": [["Cr", "2c", 0.25, 0.25, 0.0894], ["Nb", "2c", 0.25, 0.25, 0.6746], ["N", "2c", 0.25, 0.25, 0.3636]], "relaxed_in": "r²SCAN", "starting_structure": "a measured one from the Crystallography Open Database"}, "values": {"is_altermagnet": false, "largest_spin_moment_within_a_sphere_μB": 1.33}, "ground_state": {"method": "r²SCAN", "program": "dft", "energy_above_hull_meV_per_atom": 70, "magnetic_order": "antiferromagnetic"}, "notes_on_the_results": {"notes": ["It isn't an altermagnet, since a translation takes one spin's atoms to the other's, which makes the two spins' bands the same at every k-point. None of the orders that were searched is one."]}}